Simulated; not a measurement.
{"formula": "Mg4PdSn", "space_group": "C2/c", "property": "electric field gradients and quadrupole couplings", "method": {"name": "r²SCAN", "program": "our DFT code", "known_error": "In our tests on 74 crystals, 83 quadrupole couplings of various elements lay typically 10% from the measured ones, and within 25% four times in five, though small ones can be far off."}, "notes": ["The gradients are for atoms at rest. Vzz is the tensor's principal value of largest size. A coupling is the size of eQVzz/h, for the isotope's tabulated quadrupole moment Q (Stone, IAEA, INDC(NDS)-0833, 2021). A site's number counts its element's sites in the structure's order.", "Spin–orbit coupling is left out, which can move the gradients at and beside Sn. In our tests it moved some heavy elements' by next to nothing, and Bi's in Bi₂Se₃ by over half.", "The gradient at Pd is what is left of large parts that cancel. In our repeats of gradients over 0.3 × 10²¹ V/m² that passed our other checks, our DFT code's and VASP's sizes differed by over a quarter at 3 of 36 sites of Pd and 12 of 55 of Pt."], "caution": "Some of these results are doubtful; see the notes after them.", "values": {"sites": {"Mg1": {"Vzz_1e21_V_per_m2": -1.36, "asymmetry": 0.49, "Vzz_axis": "at 13° to its shortest bond (to Pd)", "isotope": "25Mg", "quadrupole_coupling_size_MHz": 6.54, "highest_NQR_line_MHz": 1.88}, "Mg2": {"Vzz_1e21_V_per_m2": -1.34, "asymmetry": 0.5, "Vzz_axis": "at 34° to its shortest bond (to Pd)", "isotope": "25Mg", "quadrupole_coupling_size_MHz": 6.45, "highest_NQR_line_MHz": 1.85}, "Pd": {"Vzz_1e21_V_per_m2": -13.3, "asymmetry": 0.55, "isotope": "105Pd", "quadrupole_coupling_size_MHz": 212, "highest_NQR_line_MHz": 60.6}, "Sn": {"Vzz_1e21_V_per_m2": -8.49, "asymmetry": 0.77}}}, "structure": {"cell": {"a": 7.946, "b": 12.567, "c": 5.532, "beta": 108.95}, "sites": [["Mg", "8f", 0.1059, 0.1708, 0.0489], ["Mg", "8f", 0.2137, 0.4239, 0.3637], ["Pd", "4e", 0, 0.0036, 0.25], ["Sn", "4e", 0, 0.6291, 0.25]], "relaxed_in": "r²SCAN", "starting_structure": "a calculated one from the Alexandria database"}, "ground_state": {"method": "r²SCAN", "program": "our DFT code", "energy_above_hull_meV_per_atom": 69, "magnetic_order": "none"}, "notes_on_the_results": {"notes": ["At Pd and Sn, a coarser mesh of k-points may change the gradient by up to a quarter, or by 0.04 × 10²¹ V/m² where it is small."]}, "run_times": {"this_property": ["Our DFT code, r²SCAN single point with electric field gradients, 2 runs (12 atoms): 14 s (384 k-points) and 22 s (768 k-points) on 16 vCPUs (AMD EPYC)."]}}